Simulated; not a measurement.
{"formula": "YCu2Se3", "space_group": "C2/m", "property": "plasma frequency and Fermi velocity", "method": {"name": "r²SCAN", "program": "The DFT code and BoltzTraP2 26.3.1", "known_error": "In our tests on 28 metals, its plasma frequencies missed the measured ones by 13% in the median and were mostly too high, most of all in the magnets Fe and FeSn, at 1.7 and 2.6 times the measured."}, "notes": ["BoltzTraP2 interpolated the bands from 614 irreducible k-points. The sums over the Fermi surface are at 300 K, without spin–orbit coupling. The plasma frequency is Drude's, unscreened. All electrons are taken to have one mean free path λ, which isn't calculated. Correlations that make electrons heavier are left out."], "values": {"plasma_frequency_eV": 1.99, "rms_fermi_velocity_1e5_m_per_s": 2.38, "resistivity_times_mean_free_path_1e-16_ohm_m2": 31.1, "lowest_plasma_frequency_eV": 1.31, "highest_plasma_frequency_eV": 2.77, "resistivity_times_mean_free_path_along_best_axis_1e-16_ohm_m2": 16.3, "resistivity_times_mean_free_path_along_worst_axis_1e-16_ohm_m2": 73.2}, "structure": {"cell": {"a": 20.595, "b": 3.971, "c": 6.848, "beta": 99.63}, "sites": [["Y", "4i", 0.1511, 0, 0.0038], ["Cu", "4i", 0.2091, 0, 0.4248], ["Cu", "4i", 0.4499, 0, 0.8273], ["Se", "4i", 0.0919, 0, 0.3507], ["Se", "4i", 0.2569, 0, 0.7691], ["Se", "4i", 0.4316, 0, 0.172]], "relaxed_in": "r²SCAN", "starting_structure": "a calculated one from the Alexandria database"}, "ground_state": {"method": "r²SCAN", "program": "dft", "energy_above_hull_meV_per_atom": 90, "magnetic_order": "none"}, "notes_on_the_results": {"notes": ["The plasma frequency is 2.77 eV along b, 1.60 at 35° from [101] and 1.31 at 18° from [10−1], with a root mean square of 1.99. On their own k-mesh, these sums have 0.62 states per eV and atom at the Fermi level.", "The resistivity times λ is 16.3 × 10⁻¹⁶ Ω m² along b, 46.2 at 35° from [101] and 73.2 at 19° from [10−1], with a harmonic mean of 31.1."]}, "run_times": {"this_property": ["r²SCAN single point with band energies, 5 runs (12 atoms, 200 k-points): from 8 s (bands at 86 k-points) to 37 s (bands at 614 k-points) on 16 vCPUs, summing to 1.7 min.", "BoltzTraP2, band interpolation and Boltzmann transport, 3 runs (12 atoms, 7 bands): from 4 s (86 irreducible k-points) to 5 s (614 irreducible k-points) on 4 vCPUs (AMD EPYC), summing to 13 s.", "Together these used 29 vCPU-minutes."]}}